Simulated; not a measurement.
{"formula": "YPdCu", "space_group": "C2/m", "property": "optical response and colour of a metal", "method": {"name": "r²SCAN", "program": "dft", "known_error": "In our tests on 21 metals, its reflectance near 633 nm missed the measured one by 4 percentage points in the median, but by 19 to 28 in copper, TiN and AuAl₂, and in an earlier test by 38 in VN."}, "notes": ["The spectrum is that of independent particles, without local fields or spin–orbit coupling. The free electrons' damping isn't calculated, but taken as 0.1 eV. The transitions between bands are smeared by 0.1 eV, and their lifetimes, which would smooth peaks and dips, are left out.", "A reflectance is a flat surface's at normal incidence, and the colour is that of its mirror reflection in daylight. They and ε are means over polarisations. The film is free-standing and has that mean ε, and the sunlight is AM1.5G. The sphere is far smaller than the wavelength, and a value for a range is a mean over photon energy.", "r²SCAN puts the filled d bands of Cu too high, so any transitions from them begin too low, in a true metal by some tenths of an eV.", "The lowest plasmon is taken as the first energy at which ε₁ rises through zero with an ε₂ under 2, or under 5 if that zero is sharp. The strongest peak of energy loss can lie far higher. Over 8 eV ε₁ often grazes zero, so the plasmon can be many eV wide, and another zero could have counted. Its energy hasn't been tested against measurement."], "structure": {"cell": {"a": 10.252, "b": 4.25, "c": 6.849, "beta": 131.49}, "sites": [["Y", "4i", 0.0469, 0, 0.2989], ["Pd", "4i", 0.329, 0, 0.2747], ["Cu", "4i", 0.3484, 0, 0.8977]], "relaxed_in": "r²SCAN", "starting_structure": "a calculated one from the Alexandria database"}, "values": {"unscreened_plasma_energy_of_free_electrons_eV": 4.31, "least_unscreened_plasma_energy_over_polarisations_eV": 3.92, "polarisation_of_plasmon_and_onset": "in the direction in which the crystal conducts best", "lowest_plasmon_eV": 9.59, "interband_onset_eV": null, "reflectance_percent": {"450 nm": 51, "550 nm": 51, "633 nm": 51, "650 nm": 52}, "permittivity_at_633_nm": {"ε1": -1.1, "ε2": 15}, "interband_ε2": {"0.5 eV": 53, "0.75 eV": 41, "1 eV": 31, "1.25 eV": 26, "1.5 eV": 20, "2 eV": 15, "3 eV": 12, "5 eV": 6.1}, "plasmonic_quality_−ε1/ε2_at_633_nm": 0.07, "colour_CIELAB": {"L*": 76, "a*": 0, "b*": 0, "C*": 1}, "sunlight_absorbed_by_an_opaque_piece_percent": 41, "daylight_through_a_10_nm_film_percent": 29, "width_of_hyperbolic_range_eV": 0.0, "absorption_of_a_small_sphere_in_water_um2_per_um3": {"400 to 700 nm": 18, "700 to 1350 nm": 6.3}, "mean_interband_ε2_from_800_to_2500_nm": 33}, "ground_state": {"method": "r²SCAN", "program": "dft", "energy_above_hull_meV_per_atom": 42, "magnetic_order": "none"}, "notes_on_the_results": {"notes": ["The free electrons' plasma energy is 4.31 eV (4.8 along b, 4.2 at 9° from c and 3.9 nearly perpendicular to the bc plane). The plasmon is given for light polarised in the direction in which the crystal conducts best. That polarisation's ε₁ first rises through zero at 1.82 eV, but with an ε₂ of 13 that is too damped to count as a plasmon. The lowest zero that is sharp, or has little loss, is the plasmon at 9.59 eV.", "For light polarised in the direction in which the crystal conducts best, the ε₂ of the transitions between bands is already over 1 at 0.3 eV, the lowest energy that is looked at, so no onset is given. A clear window, in which it stays under 1 just above the plasmon, is looked for only where the plasmon lies under 5 eV.", "At 633 nm, by axis, ε is −3.1 + 16i at 8° from a, −1.7 + 16i nearly perpendicular to the ab plane and 1.5 + 15i along b. Depending on the polarisation, the reflectance runs from 47 to 54%, a contrast of 7 points.", "The absorption of a small sphere of it in water has no strong, clear peak between 0.5 and 5 eV, but rises to 86 μm² per μm³ by 5 eV. The sphere's plasmon needs ε₁ near −3.5 and a small ε₂.", "From 1.83 eV to 2.67 eV, ε₁ is negative for one polarisation and positive for another, and that is the widest of several such stretches. But to count as hyperbolic it has to be larger in size than ε₂ in both, and no such range is 0.05 eV wide. Within that stretch it comes nearest at 2.48 eV, where ε is −3.6 + 14i nearly perpendicular to the bc plane and 1.6 + 15i along b."]}, "run_times": {"this_property": ["r²SCAN single point with independent-particle optics (6 atoms, 560 k-points, 280-point k-mesh for the optics, 103 bands, k·p interpolation between the k-points): 1.8 min on 4 vCPUs (Intel Xeon)."]}}